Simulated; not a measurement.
{"formula": "LaY3Ag4", "space_group": "P4/mmm", "property": "electric field gradients and quadrupole couplings", "method": {"name": "r²SCAN", "program": "dft", "known_error": "In our tests on 74 crystals, 83 quadrupole couplings of various elements lay typically 10% from the measured ones, and within 25% four times in five, though small ones can be far off."}, "notes": ["The gradients are for atoms at rest. Vzz is the tensor's principal value of largest size. A coupling is the size of eQVzz/h, for the isotope's tabulated quadrupole moment Q (Stone, IAEA, INDC(NDS)-0833, 2021). A site's number counts its element's sites in the structure's order."], "caution": "Some of these results are doubtful; see the notes after them.", "structure": {"cell": {"a": 5.198, "c": 7.351}, "sites": [["La", "1a", 0, 0, 0], ["Y", "1b", 0, 0, 0.5], ["Y", "1c", 0.5, 0.5, 0], ["Y", "1d", 0.5, 0.5, 0.5], ["Ag", "4i", 0, 0.5, 0.2646]], "relaxed_in": "r²SCAN", "starting_structure": "a calculated one from the Alexandria database"}, "values": {"sites": {"La": {"Vzz_1e21_V_per_m2": -0.26, "asymmetry": 0.0, "Vzz_axis": "along c", "isotope": "139La", "quadrupole_coupling_size_MHz": 1.32, "highest_NQR_line_MHz": 0.282}, "Y1": {"Vzz_1e21_V_per_m2": 2.64, "asymmetry": 0.0}, "Y2": {"Vzz_1e21_V_per_m2": -2.99, "asymmetry": 0.0}, "Y3": {"Vzz_1e21_V_per_m2": 0.09, "asymmetry": 0.0}, "Ag": {"Vzz_1e21_V_per_m2": 2.46, "asymmetry": 0.81}}}, "ground_state": {"method": "r²SCAN", "program": "dft", "energy_above_hull_meV_per_atom": 14, "magnetic_order": "none"}, "notes_on_the_results": {"notes": ["At La, a coarser mesh of k-points changes the gradient by 13%.", "At Y1, Y2, Y3 and Ag, a coarser mesh of k-points may change the gradient by up to a quarter, or by 0.04 × 10²¹ V/m² where it is small.", "Where the asymmetry is near 1, Vzz's sign and axis say little.", "The remaining notes are on the crystal's structure and ground state.", "Another structure of this formula, one built by analogy with a form of Y₃ScAg₄, in space group P4/mmm too but with its atoms arranged differently, lies 10 meV per atom below the crystal."]}, "run_times": {"this_property": ["r²SCAN single point with electric field gradients (8 atoms, 1,936 k-points): 15 s on 16 vCPUs (AMD EPYC).", "r²SCAN single point with electric field gradients (8 atoms, 864 k-points): 24 s on 4 vCPUs (AMD EPYC).", "Together these used 5.6 vCPU-minutes."]}}